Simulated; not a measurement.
{"formula": "NaLi2CeCl6", "space_group": "R3", "property": "refractive index and optical absorption", "method": {"name": "r²SCAN+U by independent particles, moved to HSE06's gap, without excitons, local fields, phonons or spin–orbit coupling", "program": "dft", "known_error": "We have no test on magnets, and in our tests on 54 other crystals with direct gaps over 1.2 eV, it missed the refractive index measured below the gap by 3% on average."}, "notes": ["Spin–orbit coupling, which is left out, splits a partly filled f shell, and may change the gap and this spectrum markedly.", "The onsets share the error of HSE06's gap. We have no test on such magnets, and in our tests on 44 magnetic insulators of 3d metals HSE06 missed the measured gap by 0.7 eV on average.", "Coordinates of k are in the reciprocal axes of the conventional cell.", "The remaining notes are on the crystal's structure and ground state.", "In our tests on UO₂, CeO₂ and CeF₃, the gap in r²SCAN+U was about 1 to 3 eV too narrow (against the measured gaps in Chen and Kaltsoyannis, J. Phys. Chem. C 126, 11426, 2022; Lukens et al., Chemical Science, 2023; and Itoh et al., Journal of Luminescence, 2009).", "r²SCAN+U can choose the wrong magnetic order, or give one to a crystal that really has none."], "caution": "Some of these results are doubtful; see the notes after them.", "structure": {"cell": {"a": 6.748, "c": 18.172}, "sites": [["Na", "3a", 0, 0, 0], ["Li", "3a", 0, 0, 0.2052], ["Li", "3a", 0, 0, 0.7055], ["Ce", "3a", 0, 0, 0.5039], ["Cl", "9b", 0.0427, 0.342, 0.7736], ["Cl", "9b", 0.0478, 0.7053, 0.2732]], "relaxed_in": "r²SCAN+U (U = 1 eV on Ce)", "starting_structure": "a calculated one from the Alexandria database"}, "values": {"refractive_index_at_long_wavelengths": 1.63, "electronic_permittivity": 2.65, "refractive_index_at_589_nm": 1.64, "refractive_index_at_589_nm_by_polarisation": {"across c": 1.65, "along c": 1.64}, "birefringence_at_long_wavelengths": 0.009, "birefringence_at_589_nm": 0.01, "abbe_number": 60, "onset_of_direct_absorption_at_1_per_μm_eV": 6.38, "onset_above_band_gap_eV": 1.53, "onset_of_direct_absorption_at_10_per_μm_eV": 7.73, "direct_absorption_at_589_nm_per_μm": 0, "efficiency_of_an_ideal_solar_cell_0.5_μm_thick_by_direct_absorption_percent": 0.0}, "ground_state": {"method": "r²SCAN+U", "program": "dft", "energy_above_hull_meV_per_atom": 40, "magnetic_order": "ferromagnetic", "kind_of_order_is_decided_in_this_method": false}, "notes_on_the_results": {"notes": ["Every transition is moved up by 2.70 eV, which makes the least direct gap 4.85 eV, as in HSE06. That is also its band gap.", "The transition across r²SCAN+U's least direct gap, at the zone-boundary point k = (0.5, 0, 0.5), is forbidden or nearly so: its Kane energy 2|p|²/m is under 0.01 eV. No transition at that point up to 3.0 eV higher has a mean Kane energy of 1 eV.", "Direct absorption that is under 1 per μm, but can still matter in a thick piece, begins at the least direct gap of 4.85 eV.", "The polarisations' onsets lie close together: their spread, from where one reaches 1 per μm to where all do, is 0.02 eV.", "Up to 12 eV, the mean ε₂, smoothed by 0.1 eV, has peaks of 0.27 at 6.6 eV, 0.79 at 7.9 eV, 2.8 at 9.1 eV and 4.4 at 11.0 eV.", "The shift exceeds the gap that it corrects, so the strength of the absorption near the edge is uncertain. Where that absorption is strong, the index is uncertain too, even at long wavelengths. In a magnet one shift for all transitions is crude, and those within an ion's own shell, which colour many such crystals, are missing. r²SCAN+U misplaces the f levels of Ce, so the transitions from or to them are unreliable.", "The remaining notes are on the crystal's structure and ground state.", "The magnetic order is undecided, since the lowest states are too close to rank with confidence."]}, "run_times": {"this_property": ["HSE06 single point with band energies (10 atoms, 3×3×3 k-mesh, bands at 5 k-points, spin-polarised): 60 s on 16 vCPUs (AMD EPYC).", "r²SCAN+U single point with independent-particle optics, 2 runs (10 atoms, 200 k-points, spin-polarised): 45 s (1 k-point for the optics, 30 empty bands) and 2.0 min (57 empty bands, k·p interpolation between the k-points) on 16 vCPUs.", "Together these used 59 vCPU-minutes."]}}